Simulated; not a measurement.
{"formula": "Ag2Mo3Te3O16", "space_group": "C2", "property": "large polarons", "method": {"name": "r²SCAN, by Fröhlich's model and Feynman's solution of it, from the band masses, the Born charges and the vibrations at Γ", "program": "dft", "known_error": "In our tests on six simple semiconductors and halides, the electrons' coupling lay within 20% of the value that follows from measurements in five (listed by Devreese, arXiv:cond-mat/0004497) and was half of it in CuCl (whose measured phonon we took from memory), and holes, edges of d or f bands and compounds of Pb, Bi or Po weren't tested."}, "notes": ["Spin–orbit coupling is left out. Where an edge is made of the levels of Te, other than s levels, it can change that carrier's mass severalfold, and the other values change with the mass.", "Masses are in electron masses, at the polar phonons' energy from each band edge, and α is the Fröhlich coupling. The model leaves out short-range forces, which can trap a carrier whatever its α.", "Here k is in the reciprocal vectors of the cell that is given.", "The remaining notes are on the crystal's structure and ground state.", "r²SCAN puts Cu's and Ag's filled d levels too high, so such a compound's gap is typically 0.8 to 1.5 eV too narrow, and can close."], "caution": "Some of these results are doubtful; see the notes after them.", "values": {"electron_frohlich_coupling": null, "electron_polaron_binding_meV": null, "electron_polaron_mass_m_e": null, "hole_frohlich_coupling": null, "hole_polaron_binding_meV": null, "hole_polaron_mass_m_e": null, "mean_longitudinal_polar_phonon_meV": null}, "structure": {"cell": {"a": 10.342, "b": 11.291, "c": 7.426, "beta": 127.8}, "sites": [["Ag", "2a", 0, 0, 0], ["Ag", "2b", 0, 0.4382, 0.5], ["Mo", "2a", 0, 0.5311, 0], ["Mo", "4c", 0.2258, 0.6935, 0.4706], ["Te", "2b", 0, 0.942, 0.5], ["Te", "4c", 0.2256, 0.7764, 1.0007], ["O", "4c", 0.0297, 0.6843, 0.8385], ["O", "4c", 0.0547, 0.4366, 0.8721], ["O", "4c", 0.0649, 0.2036, 0.3521], ["O", "4c", 0.1077, 0.9186, 0.8387], ["O", "4c", 0.161, 0.8304, 0.5577], ["O", "4c", 0.1973, 0.5911, 0.6166], ["O", "4c", 0.2141, 0.5794, 0.2598], ["O", "4c", 0.2323, 0.8232, 0.246]], "relaxed_in": "r²SCAN", "starting_structure": "a measured one from the Crystallography Open Database"}, "ground_state": {"method": "r²SCAN", "program": "dft", "energy_above_hull_meV_per_atom": 8, "magnetic_order": "none"}, "notes_on_the_results": {"notes": ["A vibration at Γ is imaginary, at 28i cm⁻¹, so the crystal would distort. That vibration's kinetic energy is 76% Ag and 14% O.", "ε∞ is 4.81. What follows is for the undistorted crystal, and leaves out any vibration that stays imaginary with the long wave's own field. By the others, 1/ε∞ − 1/ε₀, as a mean over directions, is 0.130. The longitudinal polar modes that screen most lie between 14 and 111 meV. One mean stands for them only roughly. Of all this, only ε∞ counts as a value.", "Electrons, at the zone-boundary point k = (1, 0, −0.5): the conductivity mass is 2.1, and α uses ⟨√m⟩² = 2.2. Summed over the polar modes, α is 3.38, and with a mean phonon of 52 meV the length √(ħ/2mω) is 5.7 Å. The polaron is bound by 184 meV, and its mass is 4.8. By direction and band, the masses run from about 1.4 to 4.6 or more, so one mass stands for them only roughly. So heavy a carrier, with so short a length, may really be a small polaron, which this model doesn't describe. None of these numbers for the electrons counts as a value, since the crystal would distort.", "Holes, at the zone-boundary point k = (0, 1, 0): the conductivity mass is 4.7, and α uses ⟨√m⟩² = 5.0. Summed over the polar modes, α is 5.02, and with a mean phonon of 52 meV the length √(ħ/2mω) is 3.8 Å. The polaron is bound by 282 meV, and its mass is 24. So heavy a carrier, with so short a length, may really be a small polaron, which this model doesn't describe. None of these numbers for the holes counts as a value, since the crystal would distort."]}, "run_times": {"this_property": ["r²SCAN DFPT Γ-point phonons, permittivity and Born charges with their ground state (24 atoms, 48 k-points, further k-points of its own for the field's response): 2.0 min on 16 vCPUs (AMD EPYC).", "r²SCAN DFPT Γ-point phonons with their ground state (24 atoms, 168 k-points): 5.2 min on 16 vCPUs (AMD EPYC).", "r²SCAN single point with band energies, 2 runs (24 atoms, 3×3×3 k-mesh, bands at 105 k-points): 35 to 36 s each on 16 vCPUs (AMD EPYC).", "Together these used 2.3 vCPU-hours."]}}